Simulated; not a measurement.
{"formula": "Ag5AlCl8", "space_group": "I-4m2", "property": "orbital make-up of the electronic states", "method": {"name": "r²SCAN+rVV10, with Löwdin's projections of the states", "program": "our DFT code", "known_error": "In our tests on 61 crystals, our DFT code and VASP agreed within 0.05 eV on a centre and 1 point on a share nine times in ten, but another choice of orbitals often changes a share by 10 to 60% of itself, and typically moves a centre by 0.1 eV, or by 0.3 for an early metal's d and 0.7 for a metal's p."}, "notes": ["Our DFT code projects the states on free atoms' orbitals, made orthogonal by Löwdin's method, and our own script averages over energy, so counts and shares are approximate.", "A shell's centre is the mean energy of the middle 80% of its filled states, over all its element's atoms, and its marks are the means around their 10% and 90% points. Its count includes its share of the bonds, so a formally empty shell has one too.", "Energies are from the valence-band top, and states are counted down to −12 eV, or −17 for Al 3p and Cl 3p. A shell may have gaps between its marks, so its centre is a mean and needn't be a level. Weight in a distant band can pull a mark far out, and the centre too.", "The shares of the highest filled and the lowest empty state are means over any states that are degenerate with them. Those within 0.3 eV can differ, since a flatter band nearby can outweigh that state.", "The remaining notes are on the crystal's structure and ground state.", "r²SCAN+rVV10 puts Cu's and Ag's filled d levels too high, so such a compound's gap is typically 1 to 2 eV too narrow, and can close."], "caution": "Some of these results are doubtful; see the notes after them.", "structure": {"cell": {"a": 8.053, "c": 11.951}, "sites": [["Ag", "2a", 0, 0, 0], ["Ag", "8h", 0.3169, 0.8169, 0.25], ["Al", "2c", 0, 0.5, 0.25], ["Cl", "8i", 0.2851, 0, 0.0864], ["Cl", "8i", 0.2719, 0, 0.6549]], "relaxed_in": "r²SCAN+rVV10", "starting_structure": "a calculated one from the Alexandria database"}, "values": {"filled_shells": {"Ag 4d": {"electrons_per_atom": 9.9, "centre_eV": -2.54, "lower_mark_eV": -4.3, "upper_mark_eV": -1.0}, "Al 3p": {"electrons_per_atom": 1.5, "centre_eV": null, "lower_mark_eV": null, "upper_mark_eV": -4.1}, "Cl 3p": {"electrons_per_atom": 5.5, "centre_eV": -3.42, "lower_mark_eV": -5.0, "upper_mark_eV": -1.1}}, "shares_within_0.3_eV_of_the_valence_band_top_percent": {"Ag 4d": 53, "Cl 3p": 43, "the rest": 4}, "shares_within_0.3_eV_of_the_conduction_band_bottom_percent": {"Cl 3p": 16, "Ag 4d": 6, "the rest": 78}, "shares_of_the_highest_filled_state_percent": {"Ag 4d": 53, "Cl 3p": 45, "the rest": 2}, "shares_of_the_lowest_empty_state_percent": {"Cl 3p": 14, "Ag 4d": 7, "the rest": 80}}, "ground_state": {"method": "r²SCAN+rVV10", "program": "our DFT code", "energy_above_hull_meV_per_atom": 102, "magnetic_order": "none"}, "notes_on_the_results": {"notes": ["Part of Al 3p lies far down, among the s bands, which pull its lower mark down to −15.9 eV, and can pull its centre too, which comes out at −9.38 eV, so neither is given as a value.", "The rest of the states lies in shells that aren't named, such as most elements' outer s, or in no orbital, as between the atoms. At the conduction-band bottom it is so large that the named shells are a poor description. Most metals' empty p shells aren't projected on, so their neighbours' counts and shares take in part of that weight."]}, "run_times": {"this_property": ["Our DFT code, r²SCAN+rVV10 single point with density of states (14 atoms, 5×5×5 k-mesh, 10×10×10 k-mesh for the density of states): 73 s on 16 vCPUs (Intel Xeon)."]}}